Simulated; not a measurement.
{"formula": "SrIn2Se2S2", "space_group": "Cccm", "property": "refractive index and optical absorption", "method": {"name": "r²SCAN+rVV10 by independent particles, moved to HSE06's gap, without excitons, local fields, phonons or spin–orbit coupling", "program": "dft", "known_error": "In our tests on 54 crystals with direct gaps over 1.2 eV, it missed the refractive index measured below the gap by 3% on average, while Abbe numbers were about a quarter too high, and absorption near the edge was often only half the measured."}, "notes": ["The onsets share the error of HSE06's gap. In our tests on 150 semiconductors to which it gave 1 to 4 eV, HSE06 missed the measured gap by 0.3 eV on average, and was up to about 1 eV too narrow in ionic ones.", "The remaining notes are on the crystal's structure and ground state.", "The gap in r²SCAN+rVV10 is typically 20 to 30% too narrow, by our tests."], "values": {"refractive_index_at_long_wavelengths": 2.4, "electronic_permittivity": 5.78, "refractive_index_at_589_nm": 2.56, "refractive_index_at_589_nm_by_polarisation": {"along a": 2.72, "along b": 2.41, "along c": 2.54}, "birefringence_at_long_wavelengths": 0.252, "birefringence_at_589_nm": 0.306, "abbe_number": 11, "onset_of_direct_absorption_at_1_per_μm_eV": 3.05, "onset_above_band_gap_eV": 0.12, "onset_of_direct_absorption_at_10_per_μm_eV": 3.62, "direct_absorption_at_589_nm_per_μm": 0, "efficiency_of_an_ideal_solar_cell_0.5_μm_thick_by_direct_absorption_percent": 4.0}, "structure": {"cell": {"a": 6.661, "b": 10.644, "c": 10.784}, "sites": [["Sr", "4a", 0, 0, 0.25], ["In", "8l", 0.0028, 0.2769, 0], ["Se", "8k", 0.25, 0.25, 0.318], ["S", "8l", 0.2146, 0.0763, 0]], "relaxed_in": "r²SCAN+rVV10", "starting_structure": "a calculated one, made by putting other elements into a structure from the Materials Project or the Crystallography Open Database and relaxing it with the learned potential PET-OMat"}, "ground_state": {"method": "r²SCAN+rVV10", "program": "dft", "energy_above_hull_meV_per_atom": 13, "magnetic_order": "none"}, "notes_on_the_results": {"notes": ["Every transition is moved up by 0.51 eV, which makes the least direct gap 2.99 eV, as in HSE06. The band gap in HSE06 is 2.92 eV, and without phonons nothing is absorbed between the two.", "The transition across r²SCAN+rVV10's least direct gap, at Γ, is allowed: its Kane energy 2|p|²/m is 2.49 eV, as a mean over polarisations (0.00 along a, 0.00 along b and 7.5 along c). Another strong transition lies only 0.07 eV higher, and isn't counted.", "Some polarisation reaches 1 per μm at 3.00 eV, and at 3.31 eV all of them do, a spread of 0.31 eV. By axis, it is first reached at 3.31 eV along a, 3.06 eV along b and 3.00 eV along c.", "Up to 10 eV, the mean ε₂, smoothed, has peaks of 9.3 at 4.7 eV and 9.2 at 6.3 eV.", "Sunlight (AM1.5G) offers 2.3 mA/cm² above the band gap of 2.92 eV, of which a film 500 nm thick on a mirror, with no reflection at its front, absorbs 1.7 by direct transitions. With only the radiative loss of a perfect absorber with that gap, a film's efficiency would be 4.0%."]}, "run_times": {"this_property": ["HSE06 single point with band energies (14 atoms, 32 k-points, bands at 5 k-points): 32 s on 16 vCPUs (AMD EPYC).", "r²SCAN+rVV10 single point with independent-particle optics, 2 runs (14 atoms, 48 k-points): 30 s (1 k-point for the optics, 36 empty bands) and 7.2 min (79 empty bands) on 4 vCPUs (AMD EPYC).", "Together these used 40 vCPU-minutes."]}}